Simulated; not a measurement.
{"formula": "Sc4Pd3Ga", "space_group": "R-3m", "property": "relaxed structure and formation energy", "method": {"name": "r²SCAN", "program": "dft", "known_error": "On alloys and other crystals with few anions or none in our tests, it missed measured formation enthalpies by 0.05 eV per atom and volumes by 1.5% on average. Its competing phases and elements may have used any of our builds. Put on one zero, their energies agreed within 0.13 meV per atom in nine of ten, but about one magnetic run in fifty ended in another state."}, "notes": ["A learned potential took the relaxation's first steps, and DFT finished it. No distortion of lower symmetry was looked for, except any that an order of spins or orbitals brings, so the crystal may be unstable against one.", "The hull is built from a list of measured and predicted phases of these elements, in the same method. Most of those were relaxed by a learned potential and then loosely by DFT, which in a few left the potential's cell as it was.", "In our tests the cohesive energies of 22 transition metals missed by 0.4 eV per atom on average, and a compound carries its elements' errors in proportion.", "The states at the Fermi level are averaged over about 0.1 eV.", "A label such as Sc1 counts that element's sites, in the structure's order.", "The formation energy is relative to hcp Sc (ferromagnetic in r²SCAN, unlike the real metal; the moments lower that metal by about 40 meV per Sc atom), fcc Pd (ferromagnetic in r²SCAN, unlike the real metal; the moments lower that metal by about 10 meV per Pd atom) and α-Ga.", "Our list of phases has no other structure of this formula, so none was compared."], "structure": {"cell": {"a": 4.678, "c": 22.955}, "sites": [["Sc", "6c", 0, 0, 0.1224], ["Sc", "6c", 0, 0, 0.3732], ["Pd", "3a", 0, 0, 0], ["Pd", "6c", 0, 0, 0.2458], ["Ga", "3b", 0, 0, 0.5]], "relaxed_in": "r²SCAN", "before_relaxation": {"source": "a calculated one from the Alexandria database", "space_group": "R-3m", "cell": {"a": 4.702, "c": 23.073}, "sites": [["Sc", "6c", 0, 0, 0.1226], ["Sc", "6c", 0, 0, 0.3734], ["Pd", "3a", 0, 0, 0], ["Pd", "6c", 0, 0, 0.2459], ["Ga", "3b", 0, 0, 0.5]]}}, "values": {"formation_energy_eV_per_atom": -0.851, "energy_above_hull_meV_per_atom": 1, "cohesive_energy_eV_per_atom": 4.76, "band_gap_eV": 0.0, "states_at_fermi_level_per_eV_per_atom": 0.52, "unenhanced_sommerfeld_coefficient_mJ_per_K2_per_mol_of_atoms": 1.23, "density_g_per_cm3": 6.51, "volume_Å3_per_atom": 18.12, "magnetic_order": "none", "dimensions_of_bonding": 3, "is_polar": false, "nearest_neighbours_Å": {"Sc–Pd": 2.81, "Sc–Ga": 2.89}, "neighbours": {"Sc1": "5 Pd (1 at 2.81, 3 at 2.82 and 1 at 2.83 Å), 3 Ga at 2.89 Å and 6 Sc (3 at 3.30 and 3 at 3.38 Å)", "Sc2": "7 Pd (3 at 2.85, 3 at 2.91 and 1 at 2.93 Å), 1 Ga at 2.91 Å and 6 Sc (3 at 3.26 and 3 at 3.30 Å)", "Pd1": "8 Sc (2 at 2.81 and 6 at 2.85 Å) [cube]", "Pd2": "8 Sc at 2.82 to 2.93 Å and 3 Ga at 3.25 Å", "Ga": "8 Sc (6 at 2.89 and 2 at 2.91 Å) and 6 Pd at 3.25 Å"}, "shortest_distances_of_other_pairs_Å": {"Pd–Pd": 3.37}, "lowest_mixture_of_other_formulas": [{"formula": "ScPd", "space_group": "Pm-3m", "share_of_atoms": 0.75, "formation_energy_eV_per_atom": -0.908, "structure_is_from": "the Materials Project"}, {"formula": "ScGa", "space_group": "Cmcm", "share_of_atoms": 0.25, "formation_energy_eV_per_atom": -0.683, "structure_is_from": "the Materials Project"}], "energy_above_that_mixture_meV_per_atom": 1}, "notes_on_the_results": {"notes": ["The relaxed crystal is itself among the listed phases, one from Alexandria.", "No lower state came from starting with parallel spins."]}, "run_times": {"relaxation_and_ground_state": ["The learned potential PET-MAD, first guess at the structure, which DFT may not use (8 atoms): 15 s on 4 vCPUs (AMD EPYC).", "r²SCAN single point, 5 runs (8 atoms): from 6 s (256 k-points, light settings) to 14 s (256 k-points, spin-polarised, light settings) on 4 vCPUs (AMD EPYC), summing to 53 s.", "r²SCAN relaxation (8 atoms, 256 k-points, 5 steps): 17 s on 4 vCPUs (AMD EPYC).", "r²SCAN single point with band energies (8 atoms, 338 k-points, bands at 154 k-points): 19 s on 4 vCPUs (AMD EPYC).", "Together these used 6.9 vCPU-minutes."]}}